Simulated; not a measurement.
{"formula": "Sc4SnN2S", "space_group": "P-6m2", "property": "orbital make-up of the electronic states", "method": {"name": "r²SCAN, with Löwdin's projections of the states", "program": "our DFT code", "known_error": "In our tests on 61 crystals, our DFT code and VASP agreed within 0.05 eV on a centre and 1 point on a share nine times in ten, but another choice of orbitals often changes a share by 10 to 60% of itself, and typically moves a centre by 0.1 eV, or by 0.3 for an early metal's d and 0.7 for a metal's p."}, "notes": ["Our DFT code projects the states on free atoms' orbitals, made orthogonal by Löwdin's method, and our own script averages over energy, so counts and shares are approximate.", "A shell's centre is the mean energy of the middle 80% of its filled states, over all its element's atoms, and its marks are the means around their 10% and 90% points. Its count includes its share of the bonds, so a formally empty shell has one too.", "What a shell has below the lowest energy that is counted, as in the 2s bands of N, O and F, is left out, so its count can be short.", "Energies are from the Fermi level, and states are counted down to −12 eV, or −17 for Sn 5s. A shell may have gaps between its marks, so its centre is a mean and needn't be a level. Weight in a distant band can pull a mark far out, and the centre too.", "Densities of states are of both spins, and are converged to about 5%, except beside narrow peaks and in dips. Those at the Fermi level are averaged over about 0.1 eV, so beside a steep edge they take in its tail.", "The rest of the states lies in shells that aren't named, such as most elements' outer s, or in no orbital, as between the atoms. Most metals' empty p shells aren't projected on, so their neighbours' counts and shares take in part of that weight.", "The d shell of Sc is wide enough to take in part of the neighbours' states, so its weight in the filled states and at the Fermi level can be too high.", "These states are calculated without spin–orbit coupling, which would split Sn 5p."], "structure": {"cell": {"a": 3.328, "c": 13.057}, "sites": [["Sc", "2g", 0, 0, 0.3653], ["Sc", "2h", "1/3", "2/3", 0.1837], ["Sn", "1a", 0, 0, 0], ["N", "2i", "2/3", "1/3", 0.2743], ["S", "1d", "1/3", "2/3", 0.5]], "relaxed_in": "r²SCAN", "starting_structure": "a calculated one from the Open Quantum Materials Database"}, "values": {"filled_shells": {"Sc 3d": {"electrons_per_atom": 1.7, "centre_eV": -2.99, "lower_mark_eV": -5.6, "upper_mark_eV": -0.3}, "Sn 5s": {"electrons_per_atom": 1.5, "centre_eV": -7.48, "lower_mark_eV": -9.9, "upper_mark_eV": -3.6}, "Sn 5p": {"electrons_per_atom": 2.9, "centre_eV": -2.85, "lower_mark_eV": -6.9, "upper_mark_eV": -1.2}, "N 2p": {"electrons_per_atom": 4.2, "centre_eV": -4.26, "lower_mark_eV": -5.3, "upper_mark_eV": -3.6}, "S 3p": {"electrons_per_atom": 4.8, "centre_eV": -4.76, "lower_mark_eV": -6.4, "upper_mark_eV": -2.9}}, "states_at_the_fermi_level_per_eV_per_atom": 0.34, "mean_states_per_eV_per_atom_in_ranges_from_the_fermi_level": {"−1.5 to 0 eV": 0.22, "−0.3 to 0 eV": 0.33, "0 to 0.3 eV": 0.35, "0 to 1.5 eV": 0.42}, "shares_at_the_fermi_level_percent": {"Sc 3d": 87, "Sn 5p": 5, "N 2p": 2, "S 3p": 1, "Sn 5s": 1, "the rest": 4}, "states_at_the_fermi_level_per_eV_per_atom_of_its_element": {"Sc 3d": 0.59, "Sn 5s": 0.015, "Sn 5p": 0.13, "N 2p": 0.028, "S 3p": 0.038}}, "ground_state": {"method": "r²SCAN", "program": "our DFT code", "energy_above_hull_meV_per_atom": 45, "magnetic_order": "none"}, "notes_on_the_results": {"notes": ["Within 1.5 eV of the Fermi level the density of states, per eV and atom and averaged over about 0.1 eV, is highest (0.72) at +1.40 eV. Within 1.5 eV of the Fermi level it is lowest (0.067) at −1.45 eV."]}, "run_times": {"this_property": ["Our DFT code, r²SCAN single point with density of states (8 atoms, 432 k-points, 2,645-point k-mesh for the density of states): 47 s on 4 vCPUs (AMD EPYC)."]}}